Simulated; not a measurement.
{"formula": "ZnBeCr4S8", "space_group": "F-43m", "property": "refractive index and optical absorption", "method": {"name": "r²SCAN by independent particles, moved to HSE06's gap, without excitons, local fields, phonons or spin–orbit coupling", "program": "dft", "known_error": "We have no test on magnets, and in our tests on 54 other crystals with direct gaps over 1.2 eV, it missed the refractive index measured below the gap by 3% on average."}, "notes": ["In a magnet one shift for all transitions is crude, and those within an ion's own shell, which colour many such crystals, are missing. Its magnetic order, with its orbitals, has less symmetry than the given structure, and so adds to any difference between polarisations. Domains, or warmth, would average that part out.", "HSE06 can open a false gap in a magnetic chalcogenide, pnictide or intermetallic compound of V, Cr, Fe, Co or Ni that is really a metal, or make a real gap far too wide: in one of our tests three times the measured one.", "The onsets share the error of HSE06's gap. In our tests on 44 magnetic insulators of 3d metals, HSE06 missed the measured gap, mostly an edge of absorption, by 0.7 eV on average, and was usually too wide.", "The remaining notes are on the crystal's structure and ground state.", "r²SCAN can choose the wrong magnetic order, or give one to a crystal that really has none."], "caution": "Some of these results are doubtful; see the notes after them.", "values": {"refractive_index_at_long_wavelengths": 2.79, "electronic_permittivity": 7.76, "refractive_index_at_589_nm": 3.07, "abbe_number": null, "onset_of_direct_absorption_at_1_per_μm_eV": 2.56, "onset_above_band_gap_eV": 0.17, "onset_of_direct_absorption_at_10_per_μm_eV": 2.9, "direct_absorption_at_589_nm_per_μm": 0, "efficiency_of_an_ideal_solar_cell_0.5_μm_thick_by_direct_absorption_percent": 11.5}, "structure": {"cell": {"a": 9.84}, "sites": [["Zn", "4a", 0, 0, 0], ["Be", "4c", 0.25, 0.25, 0.25], ["Cr", "16e", 0.6233, 0.6233, 0.6233], ["S", "16e", 0.3774, 0.3774, 0.3774], ["S", "16e", 0.8651, 0.8651, 0.8651]], "relaxed_in": "r²SCAN", "starting_structure": "a calculated one, made by putting other elements into a structure from the Materials Project or the Crystallography Open Database and relaxing it with the learned potential PET-OMat"}, "ground_state": {"method": "r²SCAN", "program": "dft", "energy_above_hull_meV_per_atom": 4, "magnetic_order": "antiferromagnetic"}, "notes_on_the_results": {"notes": ["Every transition is moved up by 0.80 eV, which makes the least direct gap 2.41 eV, as in HSE06. The band gap in HSE06 is 2.39 eV, and without phonons nothing is absorbed between the two.", "The transition across r²SCAN's least direct gap is weak: its Kane energy 2|p|²/m is 0.05 eV, as a mean over polarisations. That is summed over the 2 transitions within about 0.03 eV of the lowest. The first transition at that point whose mean Kane energy is 1 eV or more lies 0.54 eV higher.", "Some polarisation reaches 1 per μm at 2.47 eV, and at 2.59 eV all of them do, a spread of 0.12 eV.", "Up to 9 eV, the mean ε₂, smoothed by 0.1 eV, has peaks of 10 at 4.6 eV and 8.7 at 6.0 eV.", "The mean index rises by 0.3673 from 656 to 486 nm, for an Abbe number of 5.6, which doesn't count, since the crystal absorbs at or near those wavelengths.", "Sunlight (AM1.5G) offers 7.7 mA/cm² above the band gap of 2.39 eV, of which a film 500 nm thick on a mirror, with no reflection at its front, absorbs 6.0. With only the radiative loss of a perfect absorber with that gap, a film's efficiency would be 11.5%.", "The order of its spins splits polarisations that the given structure makes alike, so the spread of the onsets is unsure, and the birefringence may owe something to that order.", "The remaining notes are on the crystal's structure and ground state.", "In its magnetic order, a distortion strains the crystal by up to 0.3% and shifts atoms by up to 0.01 Å, which is averaged out in the structure that is given.", "Without a U, the gap in r²SCAN of a compound with moments on an open d shell can be several times too narrow."]}, "run_times": {"this_property": ["HSE06 single point with band energies (28 atoms, 3×3×3 k-mesh, bands at 6 k-points, spin-polarised): 72 s on 16 vCPUs (Intel Xeon).", "r²SCAN single point with independent-particle optics (28 atoms, 96 k-points, 48-point k-mesh for the optics, 254 bands, k·p interpolation between the k-points, spin-polarised): 2.2 min on 16 vCPUs (Intel Xeon).", "r²SCAN single point with independent-particle optics (28 atoms, 96 k-points, 1 k-point for the optics, 83 empty bands, spin-polarised): 52 s on 16 vCPUs (Intel Xeon).", "Together these used 69 vCPU-minutes."]}}